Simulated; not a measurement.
{"formula": "Sr2ZnBiAs", "space_group": "P2_1/m", "property": "Bader charges", "method": {"name": "r²SCAN+rVV10, with Bader's analysis of the density", "program": "our DFT code", "known_error": "In our tests on over 100 crystals, our DFT code's and VASP's mean charges of an element differed by 0.01 e in the median, and by about 0.3 e at most, in perchlorates, where our DFT code's match a calculation with all the electrons."}, "notes": ["A Bader charge is not an oxidation state: in a salt it's usually smaller, and in an alloy it also counts how the atoms share the space.", "Our own script averages the atoms' charges, and gives any maximum of the density on a bond between two like atoms of a non-metal or metalloid to those atoms.", "The values leave out spin–orbit coupling.", "The remaining notes are on the crystal's structure and ground state.", "Without spin–orbit coupling, the gap in r²SCAN+rVV10 of a compound of Pb, Bi or Po can be far wider than the real one, as it is in PbTe and Bi₂Te₃.", "With spin–orbit coupling a gap in r²SCAN+rVV10 is usually too narrow, so it needn't be nearer the real one than the gap without."], "values": {"mean_charges_e": {"Sr": 1.43, "Zn": 0.07, "Bi": -1.29, "As": -1.63}, "mean_basin_volumes_Å3": {"Sr": 21.7, "Zn": 22.2, "Bi": 53.0, "As": 39.0}}, "structure": {"cell": {"a": 7.661, "b": 4.526, "c": 9.464, "beta": 106.24}, "sites": [["Sr", "2e", 0.1942, 0.25, 0.3977], ["Sr", "2e", 0.231, 0.25, 0.9727], ["Zn", "2e", 0.5136, 0.25, 0.7357], ["Bi", "2e", 0.6953, 0.25, 0.302], ["As", "2e", 0.8309, 0.25, 0.823]], "relaxed_in": "r²SCAN+rVV10", "starting_structure": "a calculated one from the Alexandria database"}, "ground_state": {"method": "r²SCAN+rVV10", "program": "our DFT code", "energy_above_hull_meV_per_atom": 29, "magnetic_order": "none"}, "run_times": {"this_property": ["Our DFT code, r²SCAN+rVV10 single point with Bader charges (10 atoms, 120 k-points): 45 s on 4 vCPUs (AMD EPYC)."]}}